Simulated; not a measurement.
{"formula": "Cs2Pa3IrO12", "space_group": "C2/m", "property": "electric field gradients and quadrupole couplings", "method": {"name": "r²SCAN", "program": "dft", "known_error": "These runs use the DFT code's usual PAW data, as the ground state did."}, "notes": ["The gradients are for atoms at rest. Vzz is the tensor's principal value of largest size. A coupling is the size of eQVzz/h, for the isotope's tabulated quadrupole moment Q (Stone, IAEA, INDC(NDS)-0833, 2021). A site's number counts its element's sites in the structure's order.", "Spin–orbit coupling is left out, which can move the gradients at and beside Pa and Ir. In our tests it moved some heavy elements' by next to nothing, and Bi's in Bi₂Se₃ by over half.", "The gradient at Ir depends on how its open d shell is filled, which spin–orbit coupling, left out here, can change. In our tests on four salts of Fe with nearly degenerate d orbitals, the splittings were mostly 1.6 to 3 times too large.", "The remaining notes are on the crystal's structure and ground state.", "Few compounds of Pa have been made, so a missing competing phase is likelier than usual.", "The magnetic orders were compared without spin–orbit coupling, which is strong on Ir, and can change which is lowest.", "r²SCAN can choose the wrong magnetic order, or give one to a crystal that really has none."], "caution": "Some of these results are doubtful; see the notes after them.", "structure": {"cell": {"a": 13.43, "b": 8.06, "c": 7.832, "beta": 124.3}, "sites": [["Cs", "4i", 0.3503, 0, 0.0668], ["Pa", "2a", 0, 0, 0], ["Pa", "4f", 0.25, 0.25, 0.5], ["Ir", "2c", 0, 0, 0.5], ["O", "4i", 0.0521, 0, 0.7849], ["O", "4i", 0.3171, 0, 0.573], ["O", "8j", 0.1139, 0.1639, 0.565], ["O", "8j", 0.1338, 0.1902, 0.1826]], "relaxed_in": "r²SCAN", "starting_structure": "a calculated one from the Alexandria database"}, "values": {"sites": {"Cs": {"Vzz_1e21_V_per_m2": 0.49, "asymmetry": 0.07, "isotope": "133Cs", "quadrupole_coupling_size_MHz": 0.041, "highest_NQR_line_MHz": 0.009}, "Pa1": {"Vzz_1e21_V_per_m2": null}, "Pa2": {"Vzz_1e21_V_per_m2": null}, "Ir": {"Vzz_1e21_V_per_m2": -14.8, "asymmetry": 0.05, "Vzz_axis": "along c", "isotope": "191Ir", "quadrupole_coupling_size_MHz": 291, "highest_NQR_line_MHz": 146}, "O1": {"Vzz_1e21_V_per_m2": 8.51, "asymmetry": 0.07, "isotope": "17O", "quadrupole_coupling_size_MHz": 5.27, "highest_NQR_line_MHz": 1.58}, "O2": {"Vzz_1e21_V_per_m2": 2.06, "asymmetry": 0.41, "isotope": "17O", "quadrupole_coupling_size_MHz": 1.27, "highest_NQR_line_MHz": 0.371}, "O3": {"Vzz_1e21_V_per_m2": 5.16, "asymmetry": 0.95, "isotope": "17O", "quadrupole_coupling_size_MHz": 3.2, "highest_NQR_line_MHz": 0.853}, "O4": {"Vzz_1e21_V_per_m2": 0.91, "asymmetry": 0.51, "isotope": "17O", "quadrupole_coupling_size_MHz": 0.56, "highest_NQR_line_MHz": 0.161}}}, "ground_state": {"method": "r²SCAN", "program": "dft", "energy_above_hull_meV_per_atom": 51, "magnetic_order": "antiferromagnetic"}, "notes_on_the_results": {"notes": ["In 10²¹ V/m², Vzz comes out as +11.5 (asymmetry 0.14) at Pa1 and +32.1 (asymmetry 0.51) at Pa2. That isn't given as a value, since the f shell may be partly filled, and this calculation can't be relied on for which of its orbitals are filled.", "By Löwdin's projections in the DFT code, Ir's d orbitals hold 6.39 electrons, and dxy + dx²−y² − (dxz + dyz)/2 − dz² is −0.32, with z along the axis of Vzz. These counts move charge from anions to cations, so they compare only between sites with like neighbours, and to about 0.03 electron. A positive imbalance makes Vzz more positive, but uneven p orbitals, which aren't counted, often outweigh it.", "The gradient at Ir is less sure than the known error says.", "The gradients are those of the magnetic state, whose order, uneven filling of the orbitals or slight distortion can give a site a gradient or an asymmetry that the structure's symmetry forbids. Where it makes a site's atoms differ, the largest is given. Vzz runs from +11.0 to +11.5 at Pa1 and from +0.87 to +0.91 at O4. An NQR line leaves out the hyperfine field of that order, which would split it.", "Where the asymmetry is near 1, Vzz's sign and axis say little.", "The remaining notes are on the crystal's structure and ground state.", "The crystal's relaxation began in space group R-3m with 18 atoms in the primitive cell, and didn't keep that symmetry.", "Against the structure on which the magnetic orders were first compared, the lowest one's relaxation strains the crystal by up to 1.1% and shifts atoms by up to 0.38 Å.", "Without a U, the gap in r²SCAN of a compound with moments on an open d shell can be several times too narrow.", "We don't give the band gap with spin–orbit coupling, which is in doubt."]}, "run_times": {"this_property": ["r²SCAN single point with electric field gradients (72 atoms, 128 k-points, spin-polarised): 12 min on 60 vCPUs (Intel Xeon).", "r²SCAN single point (72 atoms, 128 k-points, spin-polarised): 15 min on 32 vCPUs (Intel Xeon).", "Together these used 20 vCPU-hours."]}}